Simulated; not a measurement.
{"formula": "Y2Ge2O7", "space_group": "P4_32_12", "property": "Raman spectrum", "method": {"name": "harmonic modes at Γ, from force constants, Born charges and Raman tensors by perturbation theory in r²SCAN, with Placzek's formula for a powder's areas at 532 nm and 300 K, off resonance", "program": "The DFT code, with our own scripts for the modes, their symmetries and their areas", "known_error": "In our tests on 40 insulators, half of 110 measured Raman lines were met within 1.4%, and nine in ten within 7%; the line of largest area was the one that is measured strongest in 8 of 10 crystals (whose spectra we took from memory), and no efficiency was set against a measured one."}, "notes": ["Strongest means of largest area. Widths aren't calculated, and a narrow line may stand taller.", "Only a few kinds of bond are examined in naming a mode's motion, so it may also stretch others.", "The remaining notes are on the crystal's structure and ground state.", "A real form can lie above another if it is made at high pressure or temperature. DFT can also misrank two forms, as r²SCAN puts rutile above anatase, and hcp Co above bcc.", "The gap in r²SCAN is typically 20 to 30% too narrow, by our tests."], "structure": {"cell": {"a": 6.814, "c": 12.411}, "sites": [["Y", "8b", 0.1243, 0.3527, 0.385], ["Ge", "8b", 0.0993, 0.1527, 0.8696], ["O", "4a", 0.196, 0.196, 0], ["O", "8b", 0.0313, 0.077, 0.6264], ["O", "8b", 0.0627, 0.6619, 0.3214], ["O", "8b", 0.143, 0.3151, 0.205]], "relaxed_in": "r²SCAN", "starting_structure": "a measured one from the Crystallography Open Database"}, "values": {"lines_allowed_by_symmetry": 81, "strongest_line_cm-1": 841, "strongest_line_percent_of_area": 22, "strongest_line_efficiency_1e-9_per_cm_per_sr": 74, "total_efficiency_1e-9_per_cm_per_sr": 330, "lines": [{"frequency_cm-1": 66, "symmetry": "B1", "area_percent_of_strongest": "<1", "kinetic_energy_and_motion": "Y 44%, Ge 29%, O 27%"}, {"frequency_cm-1": 77, "symmetry": "A1", "area_percent_of_strongest": "<1", "kinetic_energy_and_motion": "Y 46%, Ge 34%, O 20%"}, {"frequency_cm-1": 79, "symmetry": "B2", "area_percent_of_strongest": 1, "kinetic_energy_and_motion": "Y 51%, Ge 30%, O 20%"}, {"frequency_cm-1": 90, "symmetry": "E", "area_percent_of_strongest": "<1", "kinetic_energy_and_motion": "Ge 39%, Y 36%, O 25%"}, {"frequency_cm-1": 106, "symmetry": "E", "area_percent_of_strongest": 7, "kinetic_energy_and_motion": "Y 36%, Ge 35%, O 30%"}, {"frequency_cm-1": 106, "symmetry": "B1", "area_percent_of_strongest": "<1", "kinetic_energy_and_motion": "Y 41%, O 39%, Ge 19%"}, {"frequency_cm-1": 125, "symmetry": "E", "area_percent_of_strongest": 2, "kinetic_energy_and_motion": "Y 41%, Ge 34%, O 25%"}, {"frequency_cm-1": 129, "symmetry": "B2", "area_percent_of_strongest": 2, "kinetic_energy_and_motion": "Ge 49%, O 28%, Y 24%"}, {"frequency_cm-1": 131, "symmetry": "A1", "area_percent_of_strongest": "<1", "kinetic_energy_and_motion": "Y 74%, O 15%"}, {"frequency_cm-1": 138, "symmetry": "E", "area_percent_of_strongest": 2, "kinetic_energy_and_motion": "Y 47%, O 28%, Ge 26%"}, {"frequency_cm-1": 139, "symmetry": "B1", "area_percent_of_strongest": 1, "kinetic_energy_and_motion": "Y 45%, O 28%, Ge 26%"}, {"frequency_cm-1": 144, "symmetry": "B1", "area_percent_of_strongest": "<1", "kinetic_energy_and_motion": "Ge 56%, Y 24%, O 20%; shifts Ge₂O₇ groups"}, {"frequency_cm-1": 148, "symmetry": "E", "area_percent_of_strongest": 2, "kinetic_energy_and_motion": "O 54%, Y 42%"}, {"frequency_cm-1": 151, "symmetry": "A1", "area_percent_of_strongest": 9, "kinetic_energy_and_motion": "Y 77%"}, {"frequency_cm-1": 156, "symmetry": "E", "area_percent_of_strongest": "<1", "kinetic_energy_and_motion": "O 39%, Y 35%, Ge 26%"}, {"frequency_cm-1": 164, "symmetry": "E", "area_percent_of_strongest": 3, "kinetic_energy_and_motion": "O 42%, Y 39%, Ge 20%"}, {"frequency_cm-1": 165, "symmetry": "A1", "area_percent_of_strongest": 4, "kinetic_energy_and_motion": "O 67%, Ge 31%; bends Ge₂O₇ groups"}, {"frequency_cm-1": 173, "symmetry": "B2", "area_percent_of_strongest": 6, "kinetic_energy_and_motion": "O 75%; bends Ge₂O₇ groups"}, {"frequency_cm-1": 185, "symmetry": "E", "area_percent_of_strongest": "<1", "kinetic_energy_and_motion": "O 45%, Y 44%"}, {"frequency_cm-1": 191, "symmetry": "B2", "area_percent_of_strongest": 4, "kinetic_energy_and_motion": "O 56%, Y 26%, Ge 17%; bends Ge₂O₇ groups"}, {"frequency_cm-1": 191, "symmetry": "B1", "area_percent_of_strongest": 1, "kinetic_energy_and_motion": "O 70%, Y 27%; bends Ge₂O₇ groups"}, {"frequency_cm-1": 207, "symmetry": "E", "area_percent_of_strongest": "<1", "kinetic_energy_and_motion": "O 36%, Y 33%, Ge 31%"}, {"frequency_cm-1": 212, "symmetry": "E", "area_percent_of_strongest": "<1", "kinetic_energy_and_motion": "O 70%, Y 24%"}, {"frequency_cm-1": 212, "symmetry": "B1", "area_percent_of_strongest": 3, "kinetic_energy_and_motion": "O 47%, Y 34%, Ge 18%"}, {"frequency_cm-1": 214, "symmetry": "B1", "area_percent_of_strongest": "<1", "kinetic_energy_and_motion": "O 89%"}, {"frequency_cm-1": 215, "symmetry": "B2", "area_percent_of_strongest": 4, "kinetic_energy_and_motion": "Y 65%, Ge 20%"}, {"frequency_cm-1": 217, "symmetry": "A1", "area_percent_of_strongest": 5, "kinetic_energy_and_motion": "Y 44%, O 43%"}, {"frequency_cm-1": 236, "symmetry": "E", "area_percent_of_strongest": 19, "kinetic_energy_and_motion": "O 68%, Ge 19%"}, {"frequency_cm-1": 237, "symmetry": "A1", "area_percent_of_strongest": 3, "kinetic_energy_and_motion": "O 58%, Ge 39%"}, {"frequency_cm-1": 243, "symmetry": "B1", "area_percent_of_strongest": "<1", "kinetic_energy_and_motion": "Ge 43%, Y 29%, O 27%"}, {"frequency_cm-1": 252, "symmetry": "E", "area_percent_of_strongest": "<1", "kinetic_energy_and_motion": "O 45%, Ge 30%, Y 25%; stretches Y–O"}, {"frequency_cm-1": 257, "symmetry": "B2", "area_percent_of_strongest": 5, "kinetic_energy_and_motion": "Y 51%, O 33%, Ge 16%; stretches Y–O"}, {"frequency_cm-1": 266, "symmetry": "E", "area_percent_of_strongest": 5, "kinetic_energy_and_motion": "O 59%, Y 34%"}, {"frequency_cm-1": 268, "symmetry": "B1", "area_percent_of_strongest": "<1", "kinetic_energy_and_motion": "O 62%, Ge 23%, Y 16%; bends Ge₂O₇ groups"}, {"frequency_cm-1": 268, "symmetry": "A1", "area_percent_of_strongest": 4, "kinetic_energy_and_motion": "Y 37%, Ge 32%, O 31%; stretches Y–O"}, {"frequency_cm-1": 268, "symmetry": "E", "area_percent_of_strongest": "<1", "kinetic_energy_and_motion": "O 54%, Ge 34%; bends Ge₂O₇ groups"}, {"frequency_cm-1": 281, "symmetry": "E", "area_percent_of_strongest": 2, "kinetic_energy_and_motion": "O 72%, Y 19%; bends Ge₂O₇ groups"}, {"frequency_cm-1": 288, "symmetry": "B2", "area_percent_of_strongest": 10, "kinetic_energy_and_motion": "Y 49%, O 32%, Ge 19%"}, {"frequency_cm-1": 289, "symmetry": "A1", "area_percent_of_strongest": 4, "kinetic_energy_and_motion": "O 81%, Ge 16%; bends Ge₂O₇ groups"}, {"frequency_cm-1": 300, "symmetry": "E", "area_percent_of_strongest": 2, "kinetic_energy_and_motion": "Y 39%, O 38%, Ge 23%; stretches Y–O"}, {"frequency_cm-1": 303, "symmetry": "B1", "area_percent_of_strongest": 7, "kinetic_energy_and_motion": "O 59%, Y 23%, Ge 18%; stretches Y–O"}, {"frequency_cm-1": 306, "symmetry": "B2", "area_percent_of_strongest": "<1", "kinetic_energy_and_motion": "O 81%; bends Ge₂O₇ groups"}, {"frequency_cm-1": 318, "symmetry": "E", "area_percent_of_strongest": "<1", "kinetic_energy_and_motion": "O 61%, Ge 28%; bends Ge₂O₇ groups"}, {"frequency_cm-1": 324, "symmetry": "A1", "area_percent_of_strongest": 8, "kinetic_energy_and_motion": "O 70%, Ge 30%; bends Ge₂O₇ groups"}, {"frequency_cm-1": 348, "symmetry": "E", "area_percent_of_strongest": 1, "kinetic_energy_and_motion": "O 72%, Ge 22%; bends Ge₂O₇ groups"}, {"frequency_cm-1": 357, "symmetry": "B2", "area_percent_of_strongest": "<1", "kinetic_energy_and_motion": "O 77%, Ge 19%; bends Ge₂O₇ groups"}, {"frequency_cm-1": 360, "symmetry": "B1", "area_percent_of_strongest": 22, "kinetic_energy_and_motion": "O 95%; bends Ge₂O₇ groups"}, {"frequency_cm-1": 375, "symmetry": "A1", "area_percent_of_strongest": "<1", "kinetic_energy_and_motion": "O 79%; bends Ge₂O₇ groups"}, {"frequency_cm-1": 382, "symmetry": "B2", "area_percent_of_strongest": 2, "kinetic_energy_and_motion": "O 72%, Ge 23%; bends Ge₂O₇ groups"}, {"frequency_cm-1": 384, "symmetry": "E", "area_percent_of_strongest": 16, "kinetic_energy_and_motion": "O 81%, Ge 16%; bends Ge₂O₇ groups"}, {"frequency_cm-1": 397, "symmetry": "E", "area_percent_of_strongest": "<1", "kinetic_energy_and_motion": "O 80%, Ge 15%; bends Ge₂O₇ groups"}, {"frequency_cm-1": 421, "symmetry": "E", "area_percent_of_strongest": "<1", "kinetic_energy_and_motion": "O 90%; bends Ge₂O₇ groups"}, {"frequency_cm-1": 428, "symmetry": "A1", "area_percent_of_strongest": 20, "kinetic_energy_and_motion": "O 93%; bends Ge₂O₇ groups"}, {"frequency_cm-1": 437, "symmetry": "B2", "area_percent_of_strongest": "<1", "kinetic_energy_and_motion": "O 87%; bends Ge₂O₇ groups"}, {"frequency_cm-1": 443, "symmetry": "A1", "area_percent_of_strongest": 45, "kinetic_energy_and_motion": "O 94%; bends Ge₂O₇ groups"}, {"frequency_cm-1": 444, "symmetry": "B1", "area_percent_of_strongest": 8, "kinetic_energy_and_motion": "O 80%, Ge 16%; bends Ge₂O₇ groups"}, {"frequency_cm-1": 448, "symmetry": "E", "area_percent_of_strongest": 2, "kinetic_energy_and_motion": "O 86%; bends Ge₂O₇ groups"}, {"frequency_cm-1": 471, "symmetry": "E", "area_percent_of_strongest": "<1", "kinetic_energy_and_motion": "O 89%; bends Ge₂O₇ groups"}, {"frequency_cm-1": 474, "symmetry": "B1", "area_percent_of_strongest": 9, "kinetic_energy_and_motion": "O 95%; bends Ge₂O₇ groups"}, {"frequency_cm-1": 478, "symmetry": "E", "area_percent_of_strongest": "<1", "kinetic_energy_and_motion": "O 84%; bends Ge₂O₇ groups"}, {"frequency_cm-1": 501, "symmetry": "B2", "area_percent_of_strongest": "<1", "kinetic_energy_and_motion": "O 83%, Ge 15%; bends Ge₂O₇ groups"}, {"frequency_cm-1": 518, "symmetry": "A1", "area_percent_of_strongest": 18, "kinetic_energy_and_motion": "O 68%, Ge 31%; stretches Ge–O symmetrically"}, {"frequency_cm-1": 526, "symmetry": "E", "area_percent_of_strongest": "<1", "kinetic_energy_and_motion": "O 79%, Ge 18%; bends Ge₂O₇ groups"}, {"frequency_cm-1": 531, "symmetry": "B2", "area_percent_of_strongest": 3, "kinetic_energy_and_motion": "O 76%, Ge 23%; stretches Ge–O symmetrically"}, {"frequency_cm-1": 668, "symmetry": "A1", "area_percent_of_strongest": "<1", "kinetic_energy_and_motion": "O 86%; stretches Ge–O antisymmetrically"}, {"frequency_cm-1": 676, "symmetry": "B1", "area_percent_of_strongest": "<1", "kinetic_energy_and_motion": "O 87%; stretches Ge–O antisymmetrically"}, {"frequency_cm-1": 676, "symmetry": "E", "area_percent_of_strongest": "<1", "kinetic_energy_and_motion": "O 87%; stretches Ge–O antisymmetrically"}, {"frequency_cm-1": 699, "symmetry": "B2", "area_percent_of_strongest": 8, "kinetic_energy_and_motion": "O 87%; stretches Ge–O antisymmetrically"}, {"frequency_cm-1": 703, "symmetry": "E", "area_percent_of_strongest": "<1", "kinetic_energy_and_motion": "O 87%; stretches Ge–O antisymmetrically"}, {"frequency_cm-1": 740, "symmetry": "B1", "area_percent_of_strongest": 11, "kinetic_energy_and_motion": "O 89%; stretches Ge–O"}, {"frequency_cm-1": 764, "symmetry": "E", "area_percent_of_strongest": 2, "kinetic_energy_and_motion": "O 88%; stretches Ge–O"}, {"frequency_cm-1": 777, "symmetry": "A1", "area_percent_of_strongest": 21, "kinetic_energy_and_motion": "O 86%; stretches Ge–O antisymmetrically"}, {"frequency_cm-1": 787, "symmetry": "B2", "area_percent_of_strongest": 4, "kinetic_energy_and_motion": "O 86%; stretches Ge–O antisymmetrically"}, {"frequency_cm-1": 796, "symmetry": "E", "area_percent_of_strongest": "<1", "kinetic_energy_and_motion": "O 88%; stretches Ge–O"}, {"frequency_cm-1": 803, "symmetry": "E", "area_percent_of_strongest": "<1", "kinetic_energy_and_motion": "O 91%; stretches Ge–O"}, {"frequency_cm-1": 821, "symmetry": "B2", "area_percent_of_strongest": 2, "kinetic_energy_and_motion": "O 94%; stretches Ge–O"}, {"frequency_cm-1": 825, "symmetry": "B1", "area_percent_of_strongest": 15, "kinetic_energy_and_motion": "O 87%; stretches Ge–O"}, {"frequency_cm-1": 841, "symmetry": "A1", "area_percent_of_strongest": 100, "kinetic_energy_and_motion": "O 94%; stretches Ge–O"}, {"frequency_cm-1": 842, "symmetry": "E", "area_percent_of_strongest": "<1", "kinetic_energy_and_motion": "O 90%; stretches Ge–O"}, {"frequency_cm-1": 875, "symmetry": "B1", "area_percent_of_strongest": 1, "kinetic_energy_and_motion": "O 96%; stretches Ge–O antisymmetrically"}, {"frequency_cm-1": 887, "symmetry": "E", "area_percent_of_strongest": "<1", "kinetic_energy_and_motion": "O 94%; stretches Ge–O antisymmetrically"}], "optical_modes_by_where_symmetry_allows_them": {"Raman": "16A1 + 17B1 + 16B2", "infrared": "16A2", "Raman and infrared": "32E"}, "mean_electronic_permittivity": 3.49}, "ground_state": {"method": "r²SCAN", "program": "dft", "energy_above_hull_meV_per_atom": 8, "magnetic_order": "none"}, "notes_on_the_results": {"notes": ["In the vibration at 841 cm⁻¹, with the largest move of an atom taken as 0.1 Å, the first-order changes of length include −0.01 to +0.11 Å for Ge–O (1.74 to 1.78 Å long, and changing most at 1.74) and −0.09 to 0.00 Å for Y–O (2.22 to 2.56 Å long, and changing most at 2.22).", "For the three strongest lines, the sites with at least 15% of the kinetic energy are: O2 (60%) and O3 (24%) in the A1 line at 841 cm⁻¹; O1 (35%), O4 (31%) and O2 (19%) in the A1 line at 443 cm⁻¹; O3 (72%) in the B1 line at 360 cm⁻¹. An element's sites are numbered in the structure's order.", "Polar modes are given at their transverse frequencies, with only the Raman area that is scattered within about 15 cm⁻¹ of those. Their longitudinal and oblique waves scatter at other frequencies, up to 896 cm⁻¹, and are left out of the lines, the total and the shares.", "A separate calculation of its harmonic spectrum, by frozen waves, found no imaginary mode at its own wavevectors.", "The remaining notes are on the crystal's structure and ground state.", "The crystal lies 8 meV per atom above another structure of this formula, one from the Materials Project in space group Fd-3m."]}, "run_times": {"this_property": ["r²SCAN DFPT Γ-point phonons, permittivity and Born charges with their ground state (44 atoms, 16 k-points, further k-points of its own for the field's response): 4.3 min on 4 vCPUs (AMD EPYC 9R45).", "r²SCAN DFPT Raman tensors and χ⁽²⁾ with their ground state (44 atoms, 18 k-points, further k-points of its own for the field's response): 1.9 min on 16 vCPUs (AMD EPYC).", "Together these used 49 vCPU-minutes."]}}